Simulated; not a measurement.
{"formula": "YInGeS4", "space_group": "P2_1", "property": "piezoelectric response", "method": {"name": "r²SCAN+rVV10, from the Berry phases and stresses of strained cells, the Born charges and the vibrations at Γ, at 0 K, with the response to a field in r²SCAN", "program": "dft", "known_error": "In our tests of r²SCAN on three crystals like wurtzite, d₃₃ was 2 to 20% from the measured one, and a soft crystal's coefficients, or those whose electrons' and atoms' parts largely cancel, can be much further off."}, "notes": ["The coefficients are the independent ones of one domain, in Voigt's notation, with x along a and y in the plane of a and b. e is for a held strain, and d for a free crystal. Both change sign in the inverted crystal.", "The remaining notes are on the crystal's structure and ground state.", "The gap in r²SCAN+rVV10 is typically 20 to 30% too narrow, by our tests."], "structure": {"cell": {"a": 6.434, "b": 6.637, "c": 8.433, "beta": 108.14}, "sites": [["Y", "2a", 0.2287, 0, 0.0527], ["In", "2a", 0.2756, -0.03, 0.5702], ["Ge", "2a", 0.2192, 0.5314, 0.8194], ["S", "2a", 0.0109, 0.2612, 0.7916], ["S", "2a", 0.0276, 0.275, 0.224], ["S", "2a", 0.424, 0.5431, 0.6539], ["S", "2a", 0.4347, 0.5927, 0.0781]], "relaxed_in": "r²SCAN+rVV10", "starting_structure": "a calculated one from the Open Quantum Materials Database"}, "values": {"largest_longitudinal_e_C_per_m2": 0.67, "largest_longitudinal_d_pC_per_N": 9.2, "largest_shear_d_pC_per_N": 16.0, "size_of_hydrostatic_d_pC_per_N": 12.5, "largest_longitudinal_g_mV_m_per_N": 53.2, "largest_thickness_coupling_k2_percent": 3.6, "largest_shear_thickness_coupling_k2_percent": 1.5, "largest_clamped_film_e31f_C_per_m2": 0.35, "largest_harvesting_figure_GPa": 0.75, "e_C_per_m2": {"e14": 0.14, "e16": 0.12, "e21": -0.18, "e22": -0.67, "e23": -0.26, "e25": 0.15, "e34": 0.01, "e36": -0.14}, "d_pC_per_N": {"d14": 10.8, "d16": 6.0, "d21": 2.2, "d22": -9.2, "d23": -5.4, "d25": 14.0, "d34": 1.9, "d36": -8.5}, "elastic_constants_GPa": {"C11": 77.7, "C12": 14.1, "C13": 14.2, "C22": 73.6, "C23": 9.4, "C33": 41.3, "C44": 12.0, "C55": 14.2, "C66": 17.2, "C15": -10.4, "C25": 1.9, "C35": 1.6, "C46": 1.2}}, "ground_state": {"method": "r²SCAN+rVV10", "program": "dft", "energy_above_hull_meV_per_atom": 113, "magnetic_order": "none"}, "notes_on_the_results": {"notes": ["The longitudinal e is largest in size along b, at −0.67 C/m². Of that, +0.34 comes from the electrons with the atoms held, and −1.01 from the atoms' shifts.", "A plate's most nearly longitudinal thickness vibration has a coupling k² of up to 3.6%, with the plate's normal along b. Along it, the static permittivity with the cell held is 18.5, and the stiffness against stretching is 74 GPa. A shear thickness vibration's k² is up to 1.5%, with the normal along (x, y, z) = (−0.70, −0.70, 0.13). Its motion is along (x, y, z) = (0.22, −0.08, 0.97), with an e of 0.17 C/m² in size and a stiffness at zero field of 11.7 GPa. The static permittivity along that normal is 19.0.", "In a film that its substrate holds in the plane, the transverse coefficient e₃₁,f, which is the charge on its faces for a stretch in the plane, is up to 0.35 C/m² in size, with the film's normal along (x, y, z) = (0.91, 0.41, 0.00). With that normal, e₃₁,f is −0.35 C/m² for a stretch along (x, y, z) = (−0.38, 0.84, −0.38), against −0.09 for one across that. Of the −0.35, +0.08 comes from the electrons with the atoms held, and −0.43 from the atoms' shifts. The harvesting figure e₃₁,f²/ε is up to 0.75 GPa, with the normal along (x, y, z) = (0.91, 0.41, 0.09), where the film's relative permittivity is 18.3.", "In size, the largest longitudinal d is 9.2 pC/N, along b. The largest voltage coefficient g of a plate with electrodes on its faces, which is d over the free crystal's permittivity, both along its normal, is 53.2 mV m/N, along b. The largest shear coefficient of any cut is 16.0 pC/N in size, with the field along b, and the shear in the plane normal to the field. The hydrostatic coefficient, which is the polarisation that an equal pressure on all sides gives, is 12.5 pC/N in size. For a field along the polar axis, in whichever sense gives the larger result, the least of the three principal strain coefficients is −6.4 pC/N."]}, "run_times": {"this_property": ["r²SCAN+rVV10 finite-difference Γ-point phonons with their ground state (14 atoms, 48 k-points): 7.2 min on 16 vCPUs (Intel Xeon).", "r²SCAN DFPT permittivity and Born charges with their ground state (14 atoms, 48 k-points, further k-points of its own for the field's response): 70 s on 16 vCPUs (Intel Xeon).", "r²SCAN+rVV10 single point with Berry-phase polarisation, 9 runs (14 atoms, 100 k-points): 12 to 30 s each on 16 vCPUs (Intel Xeon), summing to 2.5 min.", "Together these used 2.9 vCPU-hours."]}}